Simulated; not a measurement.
{"formula": "SrMgAu", "space_group": "Pnma", "property": "relaxed structure and formation energy", "method": {"name": "r²SCAN", "program": "our DFT code", "known_error": "On alloys and other crystals with few anions or none in our tests, it missed measured formation enthalpies by 0.05 eV per atom and volumes by 1.5% on average."}, "notes": ["A learned potential took the relaxation's first steps, and DFT finished it. No distortion of lower symmetry was looked for, except any that an order of spins or orbitals brings, so the crystal may be unstable against one.", "The values with spin–orbit coupling rest on a further run, with no atom moved. All the others leave it out. In our tests on six compounds, our DFT code and VASP differed by 0.01 eV per atom on average in the coupling's effect on the formation energy.", "The hull is built from a list of measured and predicted phases of these elements, in the same method. Most of those were relaxed by a learned potential and then loosely by DFT, which in a few left the potential's cell as it was.", "In our tests the cohesive energies of 22 transition metals missed by 0.4 eV per atom on average, and a compound carries its elements' errors in proportion.", "The states at the Fermi level are averaged over about 0.1 eV.", "The formation energy is relative to fcc Sr (ferromagnetic in r²SCAN, unlike the real metal; the moments lower it by about 8 meV per atom), hcp Mg and fcc Au.", "Our list of phases has no other structure of this formula, so none was compared."], "structure": {"cell": {"a": 7.726, "b": 4.573, "c": 8.926}, "sites": [["Sr", "4c", 0.0345, 0.25, 0.1768], ["Mg", "4c", 0.1347, 0.25, 0.559], ["Au", "4c", 0.2753, 0.25, 0.8788]], "relaxed_in": "r²SCAN", "before_relaxation": {"source": "a calculated one from the Materials Cloud three-dimensional crystals database, as copied in the data set Massive Atomic Diversity", "space_group": "Pnma", "cell": {"a": 7.665, "b": 4.515, "c": 8.811}, "sites": [["Sr", "4c", 0.0334, 0.25, 0.1767], ["Mg", "4c", 0.1366, 0.25, 0.5609], ["Au", "4c", 0.2744, 0.25, 0.877]]}}, "values": {"formation_energy_eV_per_atom": -0.632, "energy_above_hull_meV_per_atom": 0, "cohesive_energy_eV_per_atom": 2.94, "band_gap_eV": 0.0, "states_at_fermi_level_per_eV_per_atom": 0.57, "unenhanced_sommerfeld_coefficient_mJ_per_K2_per_mol_of_atoms": 1.35, "density_g_per_cm3": 6.51, "volume_Å3_per_atom": 26.28, "magnetic_order": "none", "formation_energy_with_spin_orbit_eV_per_atom": -0.644, "band_gap_with_spin_orbit_eV": 0.0, "states_at_fermi_level_with_spin_orbit_per_eV_per_atom": 0.6, "dimensions_of_bonding": 3, "is_polar": false, "nearest_neighbours_Å": {"Mg–Au": 2.83, "Sr–Au": 3.25}, "neighbours": {"Sr": "5 Au (1 at 3.25, 2 at 3.26 and 2 at 3.35 Å), 6 Mg at 3.50 to 3.74 Å and 2 Sr at 3.93 Å", "Mg": "4 Au (1 at 2.83, 2 at 2.88 and 1 at 3.05 Å), 2 Mg at 3.27 Å and 6 Sr at 3.50 to 3.74 Å [distorted cuboctahedron]", "Au": "4 Mg (1 at 2.83, 2 at 2.88 and 1 at 3.05 Å) and 5 Sr (1 at 3.25, 2 at 3.26 and 2 at 3.35 Å)"}, "lowest_mixture_of_other_formulas": [{"formula": "SrMg2Au", "space_group": "Cmcm", "share_of_atoms": 0.667, "formation_energy_eV_per_atom": -0.503, "structure_is_from": "OQMD"}, {"formula": "SrAu", "space_group": "P2_1/m", "share_of_atoms": 0.333, "formation_energy_eV_per_atom": -0.822, "structure_is_from": "the Materials Project"}], "energy_above_that_mixture_meV_per_atom": -23}, "notes_on_the_results": {"notes": ["The relaxed crystal is itself among the listed phases, one from OQMD.", "No lower state came from starting with parallel spins."]}, "run_times": {"relaxation_and_ground_state": ["Our DFT code, r²SCAN single point, 4 runs (12 atoms): from 19 s (108 k-points, light settings) to 50 s (108 k-points, spin-polarised, light settings) on 4 vCPUs, summing to 2.3 min.", "Our DFT code, r²SCAN single point (12 atoms, 320 k-points): 9 s on 16 vCPUs (AMD EPYC).", "Our DFT code, r²SCAN relaxation (12 atoms, 144 k-points, 3 steps): 22 s on 16 vCPUs (Intel Xeon).", "Our DFT code, r²SCAN single point with band energies (12 atoms, 144 k-points, bands at 156 k-points): 36 s on 16 vCPUs (Intel Xeon).", "Our DFT code, r²SCAN single point with density of states (12 atoms, 72 k-points, 576-point k-mesh for the density of states): 11 s on 16 vCPUs (AMD EPYC).", "Our DFT code, r²SCAN+SOC single point with density of states (12 atoms, 72 k-points, 576-point k-mesh for the density of states): 2.3 min on 16 vCPUs (AMD EPYC).", "Together these used 67 vCPU-minutes."]}}